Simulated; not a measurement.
{"formula": "MgMn3O(PO4)3", "space_group": "P2_1/m", "property": "Bader charges", "method": {"name": "r²SCAN+U (U = 1.7 eV on Mn), with Bader's analysis of the density", "program": "our DFT code", "known_error": "In our tests on over 100 crystals, our DFT code's and VASP's mean charges of an element differed by 0.01 e in the median, and by about 0.3 e at most, in perchlorates, where our DFT code's match a calculation with all the electrons."}, "notes": ["Sites are numbered by element in the order of the structure's list, and are given only where an element's atoms differ by 0.05 e or more.", "A Bader charge is not an oxidation state: in a salt it's usually smaller, and in an alloy it also counts how the atoms share the space.", "Our own script averages the atoms' charges, and gives any maximum of the density on a bond between two like atoms of a non-metal or metalloid to those atoms.", "The remaining notes are on the crystal's structure and ground state.", "In our tests on oxides, the gap in r²SCAN with a U missed measured ones by 0.5 eV on average, and was about as often too wide as too narrow.", "r²SCAN+U can choose the wrong magnetic order, or give one to a crystal that really has none."], "caution": "The crystal's structure or ground state is in some doubt; see the notes after the results.", "structure": {"cell": {"a": 7.398, "b": 6.215, "c": 9.906, "beta": 102.83}, "sites": [["Mg", "2e", 0.2531, 0.25, 0.8244], ["Mn", "2a", 0, 0, 0], ["Mn", "2e", 0.2955, 0.25, 0.2627], ["Mn", "2e", 0.7694, 0.25, 0.3874], ["P", "2e", 0.2331, 0.25, 0.5249], ["P", "2e", 0.6568, 0.25, 0.0717], ["P", "2e", 0.785, 0.25, 0.7189], ["O", "2e", 0.0689, 0.25, 0.4005], ["O", "2e", 0.1174, 0.25, 0.0929], ["O", "2e", 0.4053, 0.25, 0.4613], ["O", "2e", 0.4976, 0.25, -0.0493], ["O", "2e", 0.5932, 0.25, 0.2115], ["O", "2e", 0.8404, 0.25, 0.5799], ["O", "2e", 0.9695, 0.25, 0.8311], ["O", "4f", 0.2161, 0.5494, 0.9222], ["O", "4f", 0.2367, 0.0611, 0.6297], ["O", "4f", 0.3255, 0.5518, 0.2586]], "relaxed_in": "r²SCAN+U (U = 1.7 eV on Mn)", "starting_structure": "a calculated one from the Materials Project"}, "values": {"mean_charges_e": {"Mg": 1.8, "Mn": 1.91, "P": 3.89, "O": -1.48}, "charges_of_unlike_sites_e": {"O1": -1.53, "O2": -1.16, "O3": -1.45, "O4": -1.58, "O5": -1.45, "O6": -1.48, "O7": -1.58, "O8": -1.52, "O9": -1.49, "O10": -1.47}, "mean_basin_volumes_Å3": {"Mg": 5.1, "Mn": 8.5, "P": 2.7, "O": 14.1}}, "ground_state": {"method": "r²SCAN+U", "program": "our DFT code", "energy_above_hull_meV_per_atom": 20, "magnetic_order": "antiferromagnetic"}, "notes_on_the_results": {"notes": ["The remaining notes are on the crystal's structure and ground state.", "The crystal's relaxation moved far from the starting structure."]}, "run_times": {"this_property": ["Our DFT code, r²SCAN+U single point with Bader charges (80 atoms, 48 k-points, spin-polarised): 2.7 min on 16 vCPUs (AMD EPYC)."]}}